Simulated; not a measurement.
{"formula": "Hf2Se3S3", "space_group": "Pm", "property": "second-order optical susceptibility", "method": {"name": "r²SCAN perturbation theory to third order, for the electrons at low frequency with the ions held, on the structure from r²SCAN+rVV10", "program": "The DFT code, with our own scripts for the figures over directions", "known_error": "In our tests on CdTe, ZnGeP₂, GaAs and ZnO, whose gaps in r²SCAN are under 1.5 eV, the largest entries were 1.2, 1.2, 1.35 and 3.2 times those measured with infrared light (ZnO's by Zu et al., arXiv:2304.14532), and a smaller entry was far rougher."}, "notes": ["The response has local fields but no excitons, and keeps r²SCAN's own gap, which is about 0.9 eV on its k-mesh, though a mesh can miss the band edges.", "d is half of χ⁽²⁾, in Voigt's notation with x along a, y along b and z normal to both. Symmetry, and Kleinman's at low frequency, gives the entries that aren't listed, and all change sign in the inverted crystal.", "A powder's d is Kurtz and Perry's root mean square over orientations, which ignores phase matching. The largest d is a size, without its sign.", "The values leave out spin–orbit coupling."], "caution": "The crystal's structure or ground state is in some doubt; see the notes after the results.", "structure": {"cell": {"a": 5.304, "b": 3.669, "c": 9.308, "beta": 97.9}, "sites": [["Hf", "1a", 0, 0, 0], ["Hf", "1b", 0.425, 0.5, 0.6785], ["Se", "1a", 0.1709, 0, 0.4957], ["Se", "1a", 0.4748, 0, 0.8953], ["Se", "1b", 0.9495, 0.5, 0.7838], ["S", "1a", 0.5958, 0, 0.5216], ["S", "1b", 0.238, 0.5, 0.1625], ["S", "1b", 0.8454, 0.5, 0.1655]], "relaxed_in": "r²SCAN+rVV10", "starting_structure": "a calculated one from the Materials Project"}, "values": {"powder_d_pm_per_V": 32.2, "largest_d_with_pump_and_harmonic_polarised_alike_pm_per_V": 76.4, "light_polarised_for_that_d": "at θ = 84° from z and φ = 180° from x", "d_pm_per_V": {"d11": -75.0, "d31": 8.98, "d33": 5.11, "d13": 4.01, "d32": -1.93, "d12": -0.79}, "refractive_indices_for_light_polarised": {"at θ = 3° from z and φ = 180° from x": 2.338, "at θ = 87° from z and φ = 0° from x": 2.928, "along b": 3.005}, "miller_ratio_pm_per_V": 0.108}, "ground_state": {"method": "r²SCAN+rVV10", "program": "dft", "energy_above_hull_meV_per_atom": 63, "magnetic_order": "none"}, "notes_on_the_results": {"notes": ["Miller's ratio is the powder's d over the cube of the mean linear susceptibility. The run bounds its own numerical error at 0.13 pm/V in an entry of d.", "The remaining notes are on the crystal's structure and ground state.", "At its size, the gap in r²SCAN+rVV10 is typically 20 to 40% too narrow, by our tests, and can be under half the real one."]}, "run_times": {"this_property": ["r²SCAN DFPT Raman tensors and χ⁽²⁾ with their ground state (8 atoms, 90 k-points, 900-point k-mesh for the density and further k-points of its own for the field's response): 12 min on 16 vCPUs (AMD EPYC)."]}}